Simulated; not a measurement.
{"formula": "Mn3Pt12Al", "space_group": "P4/mmm", "property": "magnetocrystalline anisotropy and orbital moments", "method": {"name": "r²SCAN with spin–orbit coupling, in the projected form, by second variation, summed by tetrahedra", "program": "dft", "known_error": "On 20 ferromagnetic metals in our tests, given their measured structures and orders, it had the measured easy direction for 16 and the anisotropy constant within a factor of two for 10, but another order can reverse its sign. r²SCAN has no unique form for spins that can tilt. On 60 random magnets with small cells, in the DFT code but with smearing, older PAW data and coarser k-meshes, the spin–orbit part in its multicollinear form, which we trust less, differed from the projected form's by a median of 21%, and had the other sign for 6. In the projected form, second variation came within 10% of self-consistent runs for 56 of the 58 of those that had both."}, "notes": ["The anisotropy is for 0 K, and includes the dipolar energy. We haven't tested the orbital moments against measurements.", "An element's sites are numbered as they come in the structure.", "The remaining notes are on the crystal's structure and ground state.", "r²SCAN can give a metal moments that are too large, or that the real one lacks, and can choose the wrong order."], "caution": "Some of these results are doubtful; see the notes after them.", "structure": {"cell": {"a": 3.906, "c": 15.606}, "sites": [["Mn", "1a", 0, 0, 0], ["Mn", "2g", 0, 0, 0.2506], ["Pt", "1c", 0.5, 0.5, 0], ["Pt", "1d", 0.5, 0.5, 0.5], ["Pt", "2h", 0.5, 0.5, 0.2513], ["Pt", "4i", 0, 0.5, 0.1254], ["Pt", "4i", 0, 0.5, 0.3769], ["Al", "1b", 0, 0, 0.5]], "relaxed_in": "r²SCAN", "starting_structure": "a calculated one from the Alexandria database"}, "values": {"anisotropy_constant_MJ_per_m3": 0.078, "anisotropy_energy_meV_per_magnetic_atom": 0.039, "easy_axis": "c", "direction_is_clear_of_the_k_point_error": false, "spin_magnetisation_T": 0.69, "orbital_moments_μB": {"spins along c": {"Mn1": 0.023, "Mn2": 0.021, "Pt1": 0.038, "Pt2": 0.0, "Pt3": 0.021, "Pt4": 0.022, "Pt5": 0.007}, "spins along a": {"Mn1": 0.021, "Mn2": 0.024, "Pt1": 0.035, "Pt2": 0.004, "Pt3": 0.012, "Pt4": 0.027, "Pt5": 0.004}}}, "ground_state": {"method": "r²SCAN", "program": "dft", "energy_above_hull_meV_per_atom": 5, "magnetic_order": "ferromagnetic"}, "notes_on_the_results": {"notes": ["Spin–orbit coupling is added to the collinear state by second variation. In r²SCAN the spin moments within atomic spheres are Mn1 4.06, Mn2 4.08, Pt1 0.28, Pt2 0.03, Pt3 0.18, Pt4 0.23, Pt5 0.10 μB.", "The easy axis comes out as c. Spins at right angles to it, along a, cost 0.039 meV per magnetic atom more, so K = 0.078 MJ/m³, to within about 0.155 from the k-points and how they are summed. K is too near its error, so which direction is easier isn't settled.", "In meV per magnetic atom, the energy along a less that along c is made of +0.009 from spin–orbit coupling in second variation with smearing, +0.060 from removing the smearing and −0.031 from the dipolar fields between the atoms (without a sample's shape). Half the change in each element's spin–orbit energy is Mn +0.039, Pt +0.074, Al +0.000. That splits what two elements cause together equally between them, and would add up to the first part if second order were exact. Here the shares add up to +0.112, which is far from it, so they are at best a rough guide to which element causes the anisotropy.", "Orbital moments are means over a site's atoms, projected on orthogonalised (Löwdin) atomic orbitals, in second variation, and positive where parallel to the atom's spin.", "The anisotropy field 2|K|/M would be 0.286 T and the hardness 0.46, but no field, magnetic hardness or energy product is given as a value, since K's sign isn't settled.", "The elements' parts add up to far more than the first part, as second order isn't enough, so second variation may be far off a self-consistent result.", "The dipolar part is summed over the spin density of the run without spin–orbit coupling. It leaves out each atom's field on itself, taking an atom to be all the points that lie nearest to it.", "In its projected form, r²SCAN sees the spin density only along the direction that is being tested, so a tilt of the spins away from that direction has no exchange field.", "By the DFT code's own check, second variation's spin–orbit part may be off even in sign, through terms of higher order in the coupling or too coarse a k-mesh.", "The finest k-mesh has 5,400 points. The directions' energies are summed on it by tetrahedra, which have no smearing but converge more slowly with the k-mesh. The density, the spin and orbital moments and the elements' shares have a Gaussian smearing of 0.1 eV. The PAW data and the cutoff, of 627 eV, are the defaults of the DFT code."]}, "run_times": {"this_property": ["r²SCAN single point (16 atoms, 200 k-points, spin-polarised): 24 s on 8 vCPUs (Intel Xeon).", "NumPy and SciPy, dipolar sum over the spin density: 6 s on 8 vCPUs (Intel Xeon).", "r²SCAN single point with force-theorem magnetic anisotropy, continued from the converged state, 2 runs (16 atoms, 200 k-points, spin-polarised): 3.9 min (1,600-point k-mesh for the non-self-consistent bands) and 12 min (5,400-point k-mesh for the non-self-consistent bands) on 8 vCPUs (Intel Xeon).", "Together these used 2.2 vCPU-hours."]}}